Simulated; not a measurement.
{"formula": "Rb2Pd(NO2)2Cl2", "space_group": "Cmce", "property": "Seebeck coefficient against doping and temperature", "of": {"carriers": "electrons"}, "method": {"name": "Boltzmann equation at a constant relaxation time, on r²SCAN's bands with spin–orbit coupling", "program": "The DFT code and BoltzTraP2 26.3.1", "known_error": "In our only tests with gaps over 1 eV in r²SCAN, on three oxides and TiCoSb, whose gaps reach 2.2 eV, it fell short of all 14 measured coefficients, typically by a third."}, "notes": ["BoltzTraP2 interpolated the bands from 149 k-points that symmetry leaves distinct, and misses further points near the edges by about 3 meV.", "Each mass is that of one parabolic band with as many electrons and the same conductivity or Seebeck coefficient.", "The values without an axis are for grains of all orientations side by side.", "While one sign of carrier conducts, the coefficient depends on how the relaxation time changes with energy, and not on its length. The second set of values has scattering in proportion to the density of states, which in doped crystals missed measurements by more, nearly always falling short, and sometimes had the wrong sign.", "Doping only moves the Fermi level in the static crystal's bands, which is crude at 10²¹ per cm³. Phonon drag and polarons are left out, and whether the crystal can be so doped or so heated isn't calculated.", "The remaining notes are on the crystal's structure and ground state.", "In our tests on compounds of Rh, Ir, Pd, Pt or Au with oxygen or a halogen, the gap in r²SCAN was typically 30 to 50% narrower than HSE06's, which may itself be too wide."], "caution": "Some of these results are doubtful; see the notes after them.", "values": {"net_doping_per_cm3": [1e+18, 1e+19, 1e+20, 1e+21], "seebeck_coefficient_microvolt_per_K": {"300 K": [-712, -514, -316, -125], "600 K": [-772, -574, -375, -178], "900 K": [-802, -604, -405, -206]}, "seebeck_coefficient_with_scattering_by_density_of_states_microvolt_per_K": {"300 K": [-658, -460, -266, -93], "600 K": [-742, -544, -346, -153], "900 K": [-782, -584, -386, -189]}, "seebeck_coefficient_by_axis_microvolt_per_K": {"a": {"300 K": [-710, -512, -315, -125], "600 K": [-786, -588, -390, -196], "900 K": [-824, -625, -427, -231]}, "b": {"300 K": [-706, -508, -310, -119], "600 K": [-765, -566, -368, -170], "900 K": [-794, -596, -397, -198]}, "c": {"300 K": [-719, -520, -323, -130], "600 K": [-771, -573, -374, -174], "900 K": [-796, -597, -399, -198]}}, "conductivity_over_relaxation_time_1e18_per_ohm_m_s": {"300 K": [0.011, 0.11, 1.1, 8.7], "600 K": [0.0067, 0.067, 0.66, 5.8], "900 K": [0.0048, 0.048, 0.48, 4.3]}, "conductivity_over_relaxation_time_by_axis_1e18_per_ohm_m_s": {"a": {"300 K": [0.0071, 0.071, 0.7, 5.7], "600 K": [0.0046, 0.046, 0.46, 4.1], "900 K": [0.0036, 0.036, 0.36, 3.4]}, "b": {"300 K": [0.012, 0.12, 1.2, 9.5], "600 K": [0.0072, 0.072, 0.71, 6.2], "900 K": [0.005, 0.05, 0.49, 4.4]}, "c": {"300 K": [0.013, 0.13, 1.3, 11], "600 K": [0.0083, 0.083, 0.82, 7.3], "900 K": [0.0058, 0.058, 0.58, 5.2]}}, "fermi_level_above_the_conduction_band_bottom_eV": {"300 K": [-0.16, -0.1, -0.04, 0.04], "600 K": [-0.37, -0.25, -0.13, 0.0], "900 K": [-0.6, -0.43, -0.25, -0.06]}, "conductivity_mass_in_electron_masses": {"300 K": [2.6, 2.6, 2.7, 3.3], "600 K": [4.2, 4.2, 4.2, 4.8], "900 K": [5.9, 5.9, 5.9, 6.5]}, "seebeck_mass_in_electron_masses": {"300 K": [5.4, 5.4, 5.4, 4.7], "600 K": [4.3, 4.3, 4.3, 4.0], "900 K": [3.6, 3.6, 3.6, 3.4]}, "highest_power_factor_over_relaxation_time_1e10_W_per_m_K2_s": {"300 K": 16, "600 K": 19, "900 K": 18}, "doping_at_that_power_factor_per_cm3": {"300 K": 5e+20, "600 K": 8e+20, "900 K": 1e+21}, "seebeck_coefficient_at_that_power_factor_microvolt_per_K": {"300 K": -184, "600 K": -194, "900 K": -206}, "gap_of_these_bands_eV": 1.96}, "structure": {"cell": {"a": 15.186, "b": 7.646, "c": 7.745}, "sites": [["Rb", "8d", 0.3632, 0, 0], ["Pd", "4a", 0, 0, 0], ["N", "8d", 0.1332, 0, 0], ["Cl", "8f", 0, 0.2146, 0.2151], ["O", "16g", 0.1741, 0.104, 0.9075]], "relaxed_in": "r²SCAN", "starting_structure": "a measured one from the Crystallography Open Database"}, "ground_state": {"method": "r²SCAN", "program": "dft", "energy_above_hull_meV_per_atom": 48, "magnetic_order": "none"}, "notes_on_the_results": {"notes": ["The bands have a gap of 1.96 eV, against a gap of 1.98 eV without spin–orbit coupling.", "Within 0.3 eV of their bottom, the conduction bands have minima at a point near k = (0.02, 0.35, 0) (2 valleys), at a point near k = (0.98, 0.28, 0.25) (4 valleys, 0.04 eV higher), at the zone-boundary point k = (1, 0, 0.5) (one valley, 0.08 eV higher) and at a point near k = (0, 0.53, 0) (2 valleys, 0.17 eV higher). Here k is in the reciprocal axes of the conventional cell. Valleys with a barrier of under 15 meV between them count as one.", "The highest power factor is sought among the dopings of 10¹⁷ to 10²¹ per cm³ that give the coefficient the carriers' own sign, and leave the Fermi level within 0.5 eV of the gap. At 900 K it is still rising at one of those limits."]}, "run_times": {"this_property": ["r²SCAN+SOC single point with band energies, 3 runs (22 atoms, 3×3×3 k-mesh): from 35 s (bands at 34 k-points) to 96 s (bands at 131 k-points) on 16 vCPUs, summing to 3.2 min.", "BoltzTraP2, band interpolation and Boltzmann transport (22 atoms, 12 bands, 149 irreducible k-points): 4 s on 4 vCPUs (Intel Xeon).", "BoltzTraP2, band interpolation and search for valleys (22 atoms, 12 bands, 149 irreducible k-points): 2 s on 4 vCPUs (Intel Xeon).", "Together these used 52 vCPU-minutes."]}}